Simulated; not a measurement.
{"formula": "Co(BF4)2", "space_group": "C2/c", "property": "band gap and magnetic moments under pressure", "method": {"name": "r²SCAN+U+rVV10 (U = 2.3 eV on Co), from cells of slightly less and more volume with the shape and atoms relaxed, at 0 K", "program": "dft", "known_error": "In our tests of r²SCAN on nine mostly stiff crystals without moments, the gap's dE/d ln V was on average 1.0 eV from the measured one and its dE/dP 7 meV per GPa, though a soft crystal's error per GPa can be many times that, and those tests say nothing of a magnet's slopes."}, "notes": ["Its molecules, chains or layers are only weakly bound to one another, so the modulus, and any slope per GPa, is rough.", "The remaining notes are on the crystal's structure and ground state.", "In our tests on five chlorides and bromides, the gap in r²SCAN with a U was up to 1.5 eV too narrow. We have tested no fluoride, whose gap may be several eV too narrow.", "r²SCAN+U+rVV10 can choose the wrong magnetic order, or give one to a crystal that really has none."], "caution": "Some of these results are doubtful; see the notes after them.", "values": {"gap_slope_with_pressure_meV_per_GPa": 50.0, "gap_slope_with_log_volume_eV": -0.61, "least_direct_gap_slope_with_log_volume_eV": -0.57, "log_moment_slope_with_log_volume": 0.0, "hydrostatic_bulk_modulus_GPa": 12.3}, "structure": {"cell": {"a": 12.194, "b": 6.356, "c": 8.744, "beta": 132.51}, "sites": [["Co", "4e", 0, 0.0322, 0.25], ["B", "8f", 0.0896, 0.2585, 0.0351], ["F", "8f", 0.0599, 0.2053, 0.6436], ["F", "8f", 0.1064, 0.2345, 0.2125], ["F", "8f", 0.1303, 0.451, 0.0272], ["F", "8f", 0.1713, 0.0948, 0.0366]], "relaxed_in": "r²SCAN+U+rVV10 (U = 2.3 eV on Co)", "starting_structure": "a calculated one from the Alexandria database"}, "ground_state": {"method": "r²SCAN+U+rVV10", "program": "dft", "energy_above_hull_meV_per_atom": 11, "band_gap_eV": 4.33, "magnetic_order": "ferromagnetic", "kind_of_order_is_decided_in_this_method": false}, "notes_on_the_results": {"notes": ["With 2% less and more volume (steps of 0.02 in ln V), and the shape and atoms relaxed, in the same magnetic order, the pressure changes by +0.27 and −0.22 GPa, which is a bulk modulus of 12.3 GPa. Each 1% of volume changes a by −0.07%, b by 0.57% and c by 0.25%, and the angles too.", "The r²SCAN+U+rVV10 gap changes by +12 meV when squeezed and by −12 meV when stretched, so dE/d ln V is −0.61 eV and dE/dP is 50.0 meV per GPa.", "The least direct gap changes by +11 meV when squeezed and by −11 meV when stretched, so its dE/d ln V is −0.57 eV and its dE/dP is 46.2 meV per GPa.", "The integral of the spin density's size, which is 0.28 μB per atom, changes by −0.01% when squeezed and by +0.01% when stretched, so d ln m/d ln V is 0.00. The net moment doesn't change.", "A slope of under 1 eV in the volume is within the method's error, so even its sign is unsure.", "The remaining notes are on the crystal's structure and ground state.", "Started from a learned potential's guess instead, DFT relaxes the crystal into another form, with space group C2/c and 10.73 Å³ per atom, which is 33 meV per atom lower, and which the energy above the hull doesn't count.", "The magnetic order is undecided, since the lowest states are too close to rank with confidence.", "The gap depends on the order: in r²SCAN+U+rVV10 and on the same k-points, another state, with opposed spins and no net moment, has a gap that is 0.06 eV wider."]}, "run_times": {"this_property": ["r²SCAN+U+rVV10 relaxation in a fixed cell, 7 runs (22 atoms, 144 k-points, spin-polarised): from 21 s (1 step) to 63 s (5 steps) on 16 vCPUs (AMD EPYC), summing to 5.0 min.", "r²SCAN+U+rVV10 single point with band energies, 3 runs (22 atoms, 144 k-points, bands at 59 k-points, spin-polarised): 20 to 31 s each on 16 vCPUs (AMD EPYC), summing to 74 s.", "Together these used 1.7 vCPU-hours."]}}